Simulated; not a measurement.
{"series": "Ions by the loss of O2CH from Ru(O2CH)ₙ, in the gas", "what_changes": "the number of O2CH ligands, n", "about": "These values are gathered from the members' own records, and the series may have further members that aren't given here. A pair of members is compared in the methods that have both. The methods disagree on it if two put it in opposite orders, each by more than any stated margin, and it's otherwise too close to tell if one is within that margin. Signs are counted likewise. A percentage is null where the mean size is within the margin. Agreement between methods doesn't show that they're right.", "quantities": [{"quantity": "the threshold at 0 K of dissociative attachment, with the electron on what is lost, in eV", "methods_and_checks": ["A threshold is the least energy that an electron has to bring for the parts at rest, with no barrier or resonance calculated, and a negative one means that the step gives out energy. Single points in PySCF, in a triple-zeta basis with diffuse functions (quadruple zeta for CCSD(T)), on ωB97X-D3(BJ) structures, with a shared spin–orbit shift and, unless the value is vertical, zero-point energy. A member may never have been made. Each ion has the lowest form that any start reached. Other isomers weren't searched for, and may lie lower. Thresholds of attachment aren't checked against measurements."], "members": [{"member": "e⁻ + Ru(O2CH) → Ru + O2CH⁻", "note": "One determinant may give only part of the spin–orbit lowering of the free Ru, so thresholds that produce it may be too high.", "ωB97M-V": 0.52, "PBE0-D3(BJ)": 0.22, "r²SCAN-D4": 0.28, "B2GP-PLYP-D3(BJ)": 0.28, "CCSD(T)": 0.29}, {"member": "e⁻ + Ru(O2CH)2 → Ru(O2CH) + O2CH⁻", "ωB97M-V": 0.99, "PBE0-D3(BJ)": 1.05, "r²SCAN-D4": 1.24, "B2GP-PLYP-D3(BJ)": 0.97, "CCSD(T)": 1.15}, {"member": "e⁻ + Ru(O2CH)3 → Ru(O2CH)2 + O2CH⁻", "ωB97M-V": -0.18, "PBE0-D3(BJ)": -0.2, "r²SCAN-D4": 0.11, "B2GP-PLYP-D3(BJ)": -0.21}], "agreement": {"margin": 0.05, "all methods": {"on_each_member's_sign": {"agree": 2, "disagree": 1}, "on_each_pair's_order": {"agree": 3, "disagree": 0}}, "PBE0-D3(BJ) against ωB97M-V": {"on_each_member's_sign": {"agree": 3, "disagree": 0}, "on_each_pair's_order": {"agree": 3, "disagree": 0}, "mean_difference": -0.0867, "mean_absolute_difference_as_percent_of_the_mean_size": 22.5, "mean_absolute_difference_in_changes_between_members_as_percent_of_their_mean_size": 30.8}, "r²SCAN-D4 against ωB97M-V": {"on_each_member's_sign": {"agree": 2, "disagree": 1}, "on_each_pair's_order": {"agree": 3, "disagree": 0}, "mean_difference": 0.1, "mean_absolute_difference_as_percent_of_the_mean_size": 46.2, "mean_absolute_difference_in_changes_between_members_as_percent_of_their_mean_size": 45.3}, "B2GP-PLYP-D3(BJ) against ωB97M-V": {"on_each_member's_sign": {"agree": 3, "disagree": 0}, "on_each_pair's_order": {"agree": 3, "disagree": 0}, "mean_difference": -0.0967, "mean_absolute_difference_as_percent_of_the_mean_size": 17.2, "mean_absolute_difference_in_changes_between_members_as_percent_of_their_mean_size": 18.8}, "CCSD(T) against ωB97M-V": {"on_each_member's_sign": {"agree": 2, "disagree": 0}, "on_each_pair's_order": {"agree": 1, "disagree": 0}, "mean_difference": -0.035, "mean_absolute_difference_as_percent_of_the_mean_size": 25.8, "mean_absolute_difference_in_changes_between_members_as_percent_of_their_mean_size": 83.0}}}, {"quantity": "the threshold at 0 K of dissociative ionisation, in eV", "methods_and_checks": ["A threshold is the least energy that an electron has to bring for the parts at rest, with no barrier or resonance calculated, and a negative one means that the step gives out energy. Single points in PySCF, in a triple-zeta basis with diffuse functions (quadruple zeta for CCSD(T)), on ωB97X-D3(BJ) structures, with a shared spin–orbit shift and, unless the value is vertical, zero-point energy. A member may never have been made. Each ion has the lowest form that any start reached. Other isomers weren't searched for, and may lie lower. The check that follows covers only the members that are marked as within it. On 16 measured thresholds of dissociative ionisation (of halomethanes, three hydrides and three carbonyls), ωB97M-V is off by a mean of 0.25 eV (2.1%), which passes the limit of 3% that was set beforehand, as do its trends."], "members": [{"member": "e⁻ + Ru(O2CH) → Ru⁺ + O2CH + 2 e⁻", "note": "One determinant may give only part of the spin–orbit lowering of the free Ru⁺, so thresholds that produce it may be too high.", "ωB97M-V": 10.9, "PBE0-D3(BJ)": 10.87, "r²SCAN-D4": 11.0, "B2GP-PLYP-D3(BJ)": 11.04, "CCSD(T)": 11.08}, {"member": "e⁻ + Ru(O2CH)2 → Ru(O2CH)⁺ + O2CH + 2 e⁻", "ωB97M-V": 12.29, "PBE0-D3(BJ)": 12.16, "r²SCAN-D4": 12.15, "B2GP-PLYP-D3(BJ)": 12.45, "CCSD(T)": 12.51}, {"member": "e⁻ + Ru(O2CH)3 → Ru(O2CH)2⁺ + O2CH + 2 e⁻", "ωB97M-V": 12.02, "PBE0-D3(BJ)": 11.66, "r²SCAN-D4": 11.71, "B2GP-PLYP-D3(BJ)": 11.98}], "agreement": {"margin": 0.05, "all methods": {"on_each_member's_sign": {"agree": 3, "disagree": 0}, "on_each_pair's_order": {"agree": 3, "disagree": 0}}, "PBE0-D3(BJ) against ωB97M-V": {"on_each_member's_sign": {"agree": 3, "disagree": 0}, "on_each_pair's_order": {"agree": 3, "disagree": 0}, "mean_difference": -0.173, "mean_absolute_difference_as_percent_of_the_mean_size": 1.5, "mean_absolute_difference_in_changes_between_members_as_percent_of_their_mean_size": 23.7}, "r²SCAN-D4 against ωB97M-V": {"on_each_member's_sign": {"agree": 3, "disagree": 0}, "on_each_pair's_order": {"agree": 3, "disagree": 0}, "mean_difference": -0.117, "mean_absolute_difference_as_percent_of_the_mean_size": 1.6, "mean_absolute_difference_in_changes_between_members_as_percent_of_their_mean_size": 29.5}, "B2GP-PLYP-D3(BJ) against ωB97M-V": {"on_each_member's_sign": {"agree": 3, "disagree": 0}, "on_each_pair's_order": {"agree": 3, "disagree": 0}, "mean_difference": 0.0867, "mean_absolute_difference_as_percent_of_the_mean_size": 1.0, "mean_absolute_difference_in_changes_between_members_as_percent_of_their_mean_size": 14.4}, "CCSD(T) against ωB97M-V": {"on_each_member's_sign": {"agree": 2, "disagree": 0}, "on_each_pair's_order": {"agree": 1, "disagree": 0}, "mean_difference": 0.2, "mean_absolute_difference_as_percent_of_the_mean_size": 1.7, "mean_absolute_difference_in_changes_between_members_as_percent_of_their_mean_size": 2.9}}}, {"quantity": "the threshold at 0 K of dissociative attachment, with the electron on what remains, in eV", "methods_and_checks": ["A threshold is the least energy that an electron has to bring for the parts at rest, with no barrier or resonance calculated, and a negative one means that the step gives out energy. Single points in PySCF, in a triple-zeta basis with diffuse functions (quadruple zeta for CCSD(T)), on ωB97X-D3(BJ) structures, with a shared spin–orbit shift and, unless the value is vertical, zero-point energy. A member may never have been made. Each ion has the lowest form that any start reached. Other isomers weren't searched for, and may lie lower. Thresholds of attachment aren't checked against measurements."], "members": [{"member": "e⁻ + Ru(O2CH) → Ru⁻ + O2CH", "note": "One determinant may give only part of the spin–orbit lowering of the free Ru⁻, so thresholds that produce it may be too high.", "ωB97M-V": 3.07, "PBE0-D3(BJ)": 2.78, "r²SCAN-D4": 2.65, "B2GP-PLYP-D3(BJ)": 3.03, "CCSD(T)": 2.84}, {"member": "e⁻ + Ru(O2CH)2 → Ru(O2CH)⁻ + O2CH", "ωB97M-V": 3.54, "PBE0-D3(BJ)": 3.3, "r²SCAN-D4": 3.22, "B2GP-PLYP-D3(BJ)": 3.49, "CCSD(T)": 3.53}, {"member": "e⁻ + Ru(O2CH)3 → Ru(O2CH)2⁻ + O2CH", "note": "The methods disagree on the spin of Ru(O2CH)2⁻: the quartet is lower in PBE0-D3(BJ) and B2GP-PLYP-D3(BJ), by up to 0.06 eV. The relaxed Ru(O2CH)2⁻ is taken as the doublet in every method.", "ωB97M-V": 1.88, "PBE0-D3(BJ)": 1.89, "r²SCAN-D4": 2.03, "B2GP-PLYP-D3(BJ)": 1.94}], "agreement": {"margin": 0.05, "all methods": {"on_each_member's_sign": {"agree": 3, "disagree": 0}, "on_each_pair's_order": {"agree": 3, "disagree": 0}}, "PBE0-D3(BJ) against ωB97M-V": {"on_each_member's_sign": {"agree": 3, "disagree": 0}, "on_each_pair's_order": {"agree": 3, "disagree": 0}, "mean_difference": -0.173, "mean_absolute_difference_as_percent_of_the_mean_size": 6.4, "mean_absolute_difference_in_changes_between_members_as_percent_of_their_mean_size": 18.1}, "r²SCAN-D4 against ωB97M-V": {"on_each_member's_sign": {"agree": 3, "disagree": 0}, "on_each_pair's_order": {"agree": 3, "disagree": 0}, "mean_difference": -0.197, "mean_absolute_difference_as_percent_of_the_mean_size": 10.5, "mean_absolute_difference_in_changes_between_members_as_percent_of_their_mean_size": 34.3}, "B2GP-PLYP-D3(BJ) against ωB97M-V": {"on_each_member's_sign": {"agree": 3, "disagree": 0}, "on_each_pair's_order": {"agree": 3, "disagree": 0}, "mean_difference": -0.01, "mean_absolute_difference_as_percent_of_the_mean_size": 1.8, "mean_absolute_difference_in_changes_between_members_as_percent_of_their_mean_size": 6.6}, "CCSD(T) against ωB97M-V": {"on_each_member's_sign": {"agree": 2, "disagree": 0}, "on_each_pair's_order": {"agree": 1, "disagree": 0}, "mean_difference": -0.12, "mean_absolute_difference_as_percent_of_the_mean_size": 3.6, "mean_absolute_difference_in_changes_between_members_as_percent_of_their_mean_size": 46.8}}}]}